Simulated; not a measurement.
{"formula": "CsBF4", "space_group": "Pnma", "property": "point defect", "of": {"defect": "F vacancy", "site": ["F", "4c", 0.4013, 0.25, 0.8405]}, "method": {"name": "DD-RSH-CAM supercell at one k-point, with the atoms held where r²SCAN left them after a search in PBEsol, and corrected for its size", "program": "VASP 6.6.1, with our DFT code for the band gap and the permittivities, and pydefect 0.10.1 for the correction", "known_error": "Seven anion vacancies' levels were 0.2 eV from measured ones on average."}, "notes": ["Only the nearest neighbours are listed, so longer bonds may be left out.", "In our tests on seven alkali halides, DD-RSH-CAM's gap was within 0.45 eV of the measured one in five, and 0.8 and 1.3 eV too wide in the two fluorides. So this gap may be too wide, and levels may lie nearer one edge or both than is given.", "The remaining notes are on the crystal's structure and ground state.", "The gap of a halide in r²SCAN is typically 25 to 35% too narrow, by our tests."], "caution": "Some of these results are doubtful; see the notes after them.", "structure": {"cell": {"a": 9.73, "b": 5.702, "c": 7.653}, "sites": [["Cs", "4c", 0.1967, 0.25, 0.1559], ["B", "4c", 0.0406, 0.25, 0.7047], ["F", "4c", 0.1237, 0.25, 0.556], ["F", "4c", 0.4013, 0.25, 0.8405], ["F", "8d", 0.0693, 0.0494, 0.806]], "relaxed_in": "r²SCAN", "starting_structure": "a measured one from the Crystallography Open Database"}, "values": {"host_band_gap_eV": 14.92, "stable_charges": [1, 0, -1], "transition_levels": [{"charges": "+1/0", "above_valence_band_eV": 10.99, "below_conduction_band_eV": 3.93}, {"charges": "0/-1", "above_valence_band_eV": 12.73, "below_conduction_band_eV": 2.19}]}, "ground_state": {"method": "r²SCAN", "program": "our DFT code", "energy_above_hull_meV_per_atom": 0, "magnetic_order": "none"}, "notes_on_the_results": {"notes": ["Charges from +1 to −1 were calculated, in a supercell of 48 atoms whose images lie 9.5 Å apart. There, at one mean-value k-point, away from Γ, VASP relaxed eight defect structures with PBEsol, and then, with r²SCAN, the best at each charge that the defect held. A relaxation stops, often at its first step in the second functional, once it is predicted to gain under 4 meV more in the first or 8 meV in the second, and that gain is counted. One that runs out of steps may have up to 50 meV left. The size correction (after Kumagai and Oba) uses a static permittivity of 4.2 to 5.4 by axis. Of three sites it is on the one that is lowest at a charge of +1, by 0.14 and 0.20 eV in PBEsol. Its other charges were started only there, and on another site its levels may differ.", "VASP then ran DD-RSH-CAM on three of the defect's structures and on the perfect cell, with the atoms held. Those are the states that were stable in r²SCAN or might become so, and the hybrid hasn't tested any other charge. The valence-band top is the perfect cell's highest level, moved by r²SCAN's step from its k-point to the true top, and the gap of 14.9 eV is DD-RSH-CAM's by our DFT code. DD-RSH-CAM's share of exact exchange falls from 100% at short range to 53% at long range, which is the inverse of the crystal's electronic permittivity, and is half way between at 0.3 Å.", "As the Fermi level rises through the gap, the defect's charge goes from +1 to 0, then −1. (+1/0) lies 10.99 eV above the valence-band top and 3.93 eV below the conduction-band bottom. (0/−1) lies 12.73 eV above the valence-band top and 2.19 eV below the conduction-band bottom.", "Counting from the valence-band top, the study from r²SCAN's energies, in HSE06's gap of 10.0 eV, has (+1/0) at 6.97 eV; (0/−1) at 8.93 eV. That puts (+1/0) 3.07 eV and (0/−1) 1.11 eV below HSE06's conduction-band bottom.", "At a charge of +1, one B atom nearby moves 1.5 Å away from the site, and then has 4 F at 1.36 to 1.60 Å. At a charge of 0, with one unpaired electron and 72% of the atoms' spin on one B, its nearest B (at first 1.40 Å away) moves by under 0.05 Å on average. At a charge of −1, its nearest B (at first 1.40 Å away) moves about 0.15 Å inwards.", "At a charge of +1, DD-RSH-CAM leaves a force of 1.3 eV/Å, net of any in the perfect cell, on an atom, so that state might gain up to some tenths of an eV by relaxing.", "The remaining notes are on the crystal's structure and ground state.", "Learned potentials relaxed some other structures of this formula and put them higher, and DFT didn't calculate them, so one may still be lower."]}, "run_times": {"this_property": ["Our DFT code, r²SCAN DFPT permittivity and Born charges with their ground state (24 atoms, 24 k-points, further k-points of its own for the field's response): 13 s on 16 vCPUs (AMD EPYC).", "Our DFT code, RPA@r²SCAN dielectric matrix at one q-point with its ground state (24 atoms, 2 k-points, 1,771 empty bands, 150 eV screening cutoff): 84 s on 16 vCPUs (Intel Xeon).", "Our DFT code, DD-RSH-CAM single point (24 atoms, 18 k-points): 85 s on 16 vCPUs (Intel Xeon).", "Our DFT code, r²SCAN single point (24 atoms, 24 k-points): 24 s on 4 vCPUs (Intel Xeon).", "Our DFT code, HSE06 single point (24 atoms, 18 k-points): 45 s on 16 vCPUs (AMD EPYC).", "Our DFT code, r²SCAN single point with band energies (24 atoms, 54 k-points, bands at 4 k-points): 34 s on 4 vCPUs (Intel Xeon).", "Our DFT code, r²SCAN DFPT Γ-point phonons, permittivity and Born charges with their ground state (24 atoms, 24 k-points, further k-points of its own for the field's response): 32 s on 16 vCPUs (AMD EPYC).", "pydefect, finite-size charge corrections, 9 runs: 2 to 3 s each on 4 vCPUs, summing to 19 s.", "Its runs, timed or not, include those on the perfect crystal, and the semilocal search for the defect's structures."]}}